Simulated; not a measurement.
{"formula": "AuCrSnS3", "space_group": "Cmcm", "property": "band gap and magnetic moments under pressure", "method": {"name": "r²SCAN, from cells of slightly less and more volume with the shape and atoms relaxed, at 0 K", "program": "dft", "known_error": "In our tests of r²SCAN on nine mostly stiff crystals without moments, the gap's dE/d ln V was on average 1.0 eV from the measured one and its dE/dP 7 meV per GPa, though a soft crystal's error per GPa can be many times that, and those tests say nothing of a magnet's slopes."}, "notes": ["The slopes leave out spin–orbit coupling, which can change them.", "The remaining notes are on the crystal's structure and ground state.", "r²SCAN can choose the wrong magnetic order, or give one to a crystal that really has none."], "caution": "Some of these results are doubtful; see the notes after them.", "structure": {"cell": {"a": 3.634, "b": 14.155, "c": 9.679}, "sites": [["Au", "4c", 0, 0.3336, 0.25], ["Cr", "4a", 0, 0, 0], ["Sn", "4c", 0, 0.6766, 0.25], ["S", "4c", 0, 0.043, 0.25], ["S", "8f", 0, 0.3865, 0.02]], "relaxed_in": "r²SCAN", "starting_structure": "a calculated one from the Open Quantum Materials Database"}, "values": {"gap_slope_with_pressure_meV_per_GPa": null, "gap_slope_with_log_volume_eV": null, "least_direct_gap_slope_with_log_volume_eV": 0.06, "log_moment_slope_with_log_volume": 0.4, "hydrostatic_bulk_modulus_GPa": 60.5}, "ground_state": {"method": "r²SCAN", "program": "dft", "energy_above_hull_meV_per_atom": 78, "band_gap_eV": 0.51, "band_gap_with_spin_orbit_eV": 0.45, "magnetic_order": "antiferromagnetic"}, "notes_on_the_results": {"notes": ["With 2% less and more volume (steps of 0.02 in ln V), and the shape and atoms relaxed, in the same magnetic order, the pressure changes by +1.28 and −1.14 GPa, which is a bulk modulus of 60.5 GPa. Each 1% of volume changes a by 0.37%, b by 0.48% and c by 0.14%.", "The r²SCAN gap changes by −34 meV when squeezed and by +26 meV when stretched. Those make no single slope, as the bottom of the conduction bands moves to another k-point when squeezed. The squeezed side alone gives a dE/d ln V of 1.71 eV and the stretched side 1.30, and neither counts as a result.", "The least direct gap changes by +1 meV when squeezed and by +4 meV when stretched, so its dE/d ln V is 0.06 eV and its dE/dP is −1.0 meV per GPa. The two sides differ, so that slope is rough.", "The integral of the spin density's size, which is 0.58 μB per atom, changes by −0.79% when squeezed and by +0.81% when stretched, so d ln m/d ln V is 0.40.", "A slope of under 1 eV in the volume is within the method's error, so even its sign is unsure.", "The remaining notes are on the crystal's structure and ground state.", "Without a U, the gap in r²SCAN of a compound with moments on an open d shell can be several times too narrow."]}, "run_times": {"this_property": ["r²SCAN relaxation in a fixed cell, 6 runs (24 atoms, 84 k-points, spin-polarised): from 25 s (3 steps) to 73 s (5 steps) on 16 vCPUs (AMD EPYC), summing to 5.9 min.", "r²SCAN single point with band energies, 3 runs (24 atoms, 84 k-points, spin-polarised): from 30 s (bands at 33 k-points) to 36 s (bands at 32 k-points) on 16 vCPUs (AMD EPYC), summing to 97 s.", "Together these used 2.0 vCPU-hours."]}}